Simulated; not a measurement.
{"formula": "C5H7BrO2", "space_group": "P2_12_12_1", "property": "refractive index and optical absorption", "method": {"name": "r²SCAN+rVV10 by independent particles, moved to HSE06's gap, without excitons, local fields, phonons or spin–orbit coupling", "program": "dft", "known_error": "In our tests on three crystals of molecules or rare-gas atoms the refractive index was 6 to 9% too high, partly because their relaxed cells are denser than the measured ones."}, "notes": ["The onsets rest on HSE06's gap, which is too narrow in such crystals, and leave out excitons, which lower a real edge and so take back much of that error, or reverse it. In our two tests, that gap lay 0.3 and 0.4 eV above the measured edge of absorption.", "Coordinates of k are in the reciprocal axes of the conventional cell.", "The remaining notes are on the crystal's structure and ground state.", "In a crystal of molecules, the gap in r²SCAN+rVV10 was typically 35 to 45% narrower than by G₀W₀ in our tests."], "values": {"refractive_index_at_long_wavelengths": 1.67, "electronic_permittivity": 2.79, "refractive_index_at_589_nm": 1.69, "refractive_index_at_589_nm_by_polarisation": {"along a": 1.69, "along b": 1.73, "along c": 1.66}, "birefringence_at_long_wavelengths": 0.068, "birefringence_at_589_nm": 0.074, "abbe_number": 49, "onset_of_direct_absorption_at_1_per_μm_eV": 5.52, "onset_above_band_gap_eV": 0.24, "onset_of_direct_absorption_at_10_per_μm_eV": 5.86, "direct_absorption_at_589_nm_per_μm": 0, "efficiency_of_an_ideal_solar_cell_0.5_μm_thick_by_direct_absorption_percent": 0.0}, "structure": {"cell": {"a": 4.182, "b": 11.285, "c": 12.328}, "sites": [["C", "4a", 0.0034, 0.0823, 0.0385], ["C", "4a", 0.012, 0.2384, 0.1624], ["C", "4a", 0.0903, 0.9903, 0.1246], ["C", "4a", 0.1201, 0.1602, 0.2567], ["C", "4a", 0.2407, 0.9566, 0.7213], ["H", "4a", 0.0884, 0.6381, 0.1932], ["H", "4a", 0.1299, 0.4496, 0.3453], ["H", "4a", 0.1423, 0.5415, 0.5246], ["H", "4a", 0.1371, 0.8109, 0.3081], ["H", "4a", 0.207, 0.7944, 0.8084], ["H", "4a", 0.2204, 0.1194, 0.0017], ["H", "4a", 0.2197, 0.2749, 0.1198], ["O", "4a", 0.0267, 0.006, 0.7703], ["O", "4a", 0.1799, 0.6731, 0.4122], ["Br", "4a", 0.17, 0.1385, 0.557]], "relaxed_in": "r²SCAN+rVV10", "starting_structure": "a measured one from the Crystallography Open Database"}, "ground_state": {"method": "r²SCAN+rVV10", "program": "dft", "energy_above_hull_meV_per_atom": 239, "magnetic_order": "none"}, "notes_on_the_results": {"notes": ["Every transition is moved up by 1.31 eV, which makes the least direct gap 5.46 eV, as in HSE06. The band gap in HSE06 is 5.28 eV, and without phonons nothing is absorbed between the two.", "The transition across r²SCAN+rVV10's least direct gap, at a point near k = (0.44, 0, 0), is weak: its Kane energy 2|p|²/m is 0.03 eV, as a mean over polarisations (0.04 along a, 0.04 along b and 0.01 along c). Several states lie at each end, and the Kane energy is summed over those at one end. The first transition at that point whose mean Kane energy is 1 eV or more lies 2.21 eV higher.", "Some polarisation reaches 1 per μm at 5.48 eV, and at 5.58 eV all of them do, a spread of 0.10 eV. By axis, it is first reached at 5.48 eV along a, 5.54 eV along b and 5.58 eV along c.", "Up to 12 eV, the mean ε₂, smoothed, has 7 peaks, of which the lowest in energy and the most prominent are 1.0 at 6.0 eV, 1.8 at 6.7 eV, 2.9 at 8.8 eV and 2.9 at 9.7 eV.", "The remaining notes are on the crystal's structure and ground state.", "Its volume ends 5% smaller than in the measured structure from which it began. The calculation leaves out thermal and zero-point expansion."]}, "run_times": {"this_property": ["HSE06 single point with band energies (60 atoms, 12 k-points, bands at 2 k-points): 2.8 min on 32 vCPUs (AMD EPYC).", "r²SCAN+rVV10 single point with independent-particle optics, 2 runs (60 atoms, 32 k-points): 42 s (1 k-point for the optics, 90 empty bands) and 5.5 min (143 empty bands) on 16 vCPUs.", "Together these used 3.2 vCPU-hours."]}}